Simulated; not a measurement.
{"formula": "Ba", "space_group": "Im-3m", "property": "the elastic constants, and the bulk, shear and Young's moduli", "method": {"name": "small strains, starting from the crystal as relaxed in SCAN", "program": "VASP 6.6.1", "run_in": "SCAN", "as_run": ["VASP strained the relaxed crystal, in SCAN."], "in_general": "The cell is strained slightly along each independent direction, its atoms are relaxed, and the elastic constants are read from the stresses, in the ground state's own method and magnetic order. The moduli are Hill's means for a dense polycrystal at 0 K. They say how a perfect crystal gives at first, and nothing of when it yields or breaks. Our DFT code, VASP or ABINIT gives the forces and stresses, and our own scripts fit the constants to them. Outside our DFT code they also relax the atoms, and they correct VASP's stress for its cutoff."}, "notes": ["VASP strained the relaxed crystal, in SCAN."], "caution": "Some of these results are doubtful; see the notes after them.", "values": {"bulk_modulus_in_GPa": 8, "shear_modulus_in_GPa": 6, "Young's_modulus_in_GPa": 14}, "structure": {"cell": {"a": 5.055}, "sites": [["Ba", "2a", 0, 0, 0]], "relaxed_in": "SCAN", "starting_structure": "a measured one from the Crystallography Open Database"}, "notes_on_the_results": {"notes": ["Elastic constants in GPa (atoms relaxed under strains of about 2%): C₁₁ = 12.0, C₁₂ = 6.4, C₄₄ = 9.1.", "A polycrystal, by Hill's mean: bulk modulus 8.3 GPa, shear modulus 5.7 GPa, Young's modulus 13.9 GPa, Poisson's ratio 0.22. The crystal is so anisotropic that the mean is only a rough guide, since Reuss's and Voigt's bounds put the shear modulus between 4.8 and 6.6 GPa."]}, "run_times": {"this_calculation": ["The learned potential PET-OMat, finite-difference Hessian to precondition DFT's relaxation, 2 runs (1 atom): 1 s each on 4 vCPUs (AMD EPYC).", "VASP, SCAN relaxation in a fixed cell for the elastic constants, 2 runs (1 atom, 19×19×19 k-mesh, 1 step): 2.5 to 3.8 min each on 16 vCPUs.", "Together these used 1.7 vCPU-hours."]}}